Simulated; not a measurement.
{"formula": "BaSr2Au8Sn3", "space_group": "C2/m", "property": "Mössbauer parameters", "of": {"nucleus": "119Sn"}, "method": {"name": "r²SCAN", "program": "dft", "known_error": "In our tests its isomer shifts missed 27 measured ones by 0.12 mm/s on average, and its splittings were typically a quarter off, and too large for tin(II)."}, "notes": ["The parameters are for atoms at rest. Velocities are for the γ ray of 23.87 keV. The splitting has the sign of eQVzz, for the excited level's tabulated quadrupole moment Q of −132 mb (Stone, IAEA, INDC(NDS)-0833, 2021). A site's number counts its element's sites in the structure's order.", "The isomer shift is against CaSnO₃ or SnO₂, from the density at the nucleus by a straight line that is fitted to the measured shifts of 27 sites. How well it ranks similar crystals hasn't been tested.", "Spin–orbit coupling is left out, which can move the gradients at and beside Au and Sn. In our tests it moved some heavy elements' by next to nothing, and Bi's in Bi₂Se₃ by over half."], "values": {"sites": {"Sn1": {"isomer_shift_mm_per_s": 1.9, "quadrupole_splitting_mm_per_s": 0.69, "Vzz_1e21_V_per_m2": -8.27, "asymmetry": 0.0, "Vzz_axis": "at 58° to its shortest bond (to Au)"}, "Sn2": {"isomer_shift_mm_per_s": 2.03, "quadrupole_splitting_mm_per_s": -0.58, "Vzz_1e21_V_per_m2": 6.36, "asymmetry": 0.77, "Vzz_axis": "along a"}}, "mean_isomer_shift_mm_per_s": 1.98}, "structure": {"cell": {"a": 17.495, "b": 4.671, "c": 9.784, "beta": 122.92}, "sites": [["Ba", "2a", 0, 0, 0], ["Sr", "4i", 0.3002, 0, 0.3411], ["Au", "4i", 0.1215, 0, 0.3949], ["Au", "4i", 0.1373, 0, 0.8376], ["Au", "4i", 0.3497, 0, 0.7273], ["Au", "4i", 0.4912, 0, 0.3031], ["Sn", "2c", 0, 0, 0.5], ["Sn", "4i", 0.3259, 0, 0.9821]], "relaxed_in": "r²SCAN", "starting_structure": "a calculated one, made by putting other elements into a structure from the Materials Project or the Crystallography Open Database and relaxing it with the learned potential PET-OMat"}, "ground_state": {"method": "r²SCAN", "program": "dft", "energy_above_hull_meV_per_atom": 19, "magnetic_order": "none"}, "notes_on_the_results": {"notes": ["At Sn1, a coarser mesh of k-points changes the quadrupole splitting by 0.04 mm/s.", "By Löwdin's projections, Sn1's valence shell holds 1.53 s and 3.05 p electrons, of which the p orbital along the axis of Vzz holds 1.07 electrons, and the two across it 0.99 each on average; Sn2's valence shell holds 1.51 s and 2.91 p electrons, of which the p orbital along the axis of Vzz holds 0.89 electrons, and the two across it 1.01 each on average. These counts move charge from anions to cations, so they compare only between sites with like neighbours, and to about 0.03 electron. In our tests an imbalance of under 0.2 electron followed the gradient poorly. In a few test crystals an s electron was worth about +3.6 mm/s of shift, and a p electron −0.4."]}, "run_times": {"this_property": ["r²SCAN single point with electric field gradients, 2 runs (14 atoms): 35 s (288 k-points) and 54 s (675 k-points) on 16 vCPUs (Intel Xeon).", "r²SCAN single point (14 atoms, 288 k-points): 69 s on 16 vCPUs (Intel Xeon).", "Together these used 42 vCPU-minutes."]}}